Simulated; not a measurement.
{"formula": "WO3", "space_group": "P4/ncc", "property": "a calculation that gave no result", "of": {"calculation": "a search for hops in a learned potential", "settings": {"ion": "O", "by": "interstitial"}}, "method": {"name": "a search for hops in a learned potential, for the crystal as relaxed in r²SCAN", "program": "UPET 0.3.1, and the DFT code"}, "notes": ["The remaining notes are on the crystal's structure and ground state.", "The gap in r²SCAN is typically 20 to 30% too narrow, by our tests."], "caution": "The crystal's structure or ground state is in some doubt; see the notes after the results.", "structure": {"origin_choice": 2, "cell": {"a": 5.221, "c": 7.947}, "sites": [["W", "4c", 0.25, 0.25, 0.2141], ["O", "4c", 0.25, 0.25, 0.4953], ["O", "8f", 0.0441, 0.9559, 0.25]], "relaxed_in": "r²SCAN", "starting_structure": "a calculated one from the Materials Project"}, "ground_state": {"method": "r²SCAN", "program": "dft", "energy_above_hull_meV_per_atom": 5, "magnetic_order": "none"}, "notes_on_the_results": {"notes": ["No barrier is given for interstitial O, since the search in the learned potential failed to reach the saddle of a hop that may decide the barrier, and a second search, in PET-OMat, gave no sound path either. So DFT had no sound path to calculate. The search ran in the learned potential PET-MAD, in a supercell of 64 atoms that repeats every 10.4 Å, with the crystal's lattice held. The interstitial and its saddles were then relaxed again in a cell of 320 atoms (15.9 Å), whose energies are given. The potential has no notion of charge. In PET-MAD the perfect supercell is slightly unstable: relaxed from small random shifts, its atoms end up to 0.25 Å from their sites, and its energy falls by 4.0 meV per atom, or 0.26 eV in all. The hops are those of the distorted supercell, with one of each kind standing for the rest. The interstitial can rest in several forms. Form A is at (0.20, 0.02, 0.05), with 1 W at 1.89 Å and 1 O at 1.45 Å. Form B, which is 0.08 eV higher, is at (0.04, 0.12, 0.05), with 1 W at 1.88 Å and 1 O at 1.45 Å. Form C, which is 0.44 eV higher, is at (0.60, 0.20, 0.14), with 1 W at 1.91 Å and 1 O at 1.44 Å. Form D, which is 0.45 eV higher, is at (0.59, 0.03, 0.16), with 2 W at 2.09 to 2.13 Å and 1 O at 1.48 Å. Energies are counted from the interstitial's lowest form. The interstitial's lowest hops are one from form A to form B, in which 2 atoms move together, by 1.34 and 1.32 Å, with its saddle at 0.22 eV in the smaller cell; one from form A to form A, in which 2 atoms move together, by 1.32 and 1.32 Å, at 0.23 eV; another from form A to form B, in which 2 atoms move together, by 1.34 and 1.32 Å, at 0.32 eV in the smaller cell; one from form C to form C, in which 2 atoms move together, by 1.24 and 1.24 Å, at 0.55 eV; one from form C to form D, in which 2 atoms move together, by 1.24 and 0.78 Å, at 0.59 eV. A saddle that is given only for the smaller cell couldn't be followed into the larger. Of 22 candidate hops, 6 were followed to a saddle. As the potential relaxes them, without DFT, the hops that it followed to a saddle cross the crystal in the ab plane at 1.37 eV, which is at best an upper limit. That figure doesn't count as a value. Halfway along, and roughly relaxed by the potential in the smaller cell, 2 hops whose saddles weren't reached lie at 0.32 eV and 0.52 eV. The search broke down there, so that is no result. Their bands had their highest images at 1.95 eV and 22.45 eV when given up, which is no result either. The search was then repeated with PET-OMat as the potential. As the potential relaxes them, without DFT, the hops that it followed to a saddle cross the crystal along c at 1.03 eV, which is at best an upper limit. That figure doesn't count as a value. Halfway along, and roughly relaxed by the potential in the smaller cell, 3 hops whose saddles weren't reached lie at 0.29 eV, 0.41 eV and 0.44 eV. The search broke down there, so that is no result. One of their bands had its highest image at 1.33 eV when given up, which is no result either. Every barrier, place, length and energy here, but the perfect crystal's, comes from structures that the learned potential relaxed and DFT didn't. Fixed settings of the search for hops, unless a run says otherwise: BFGS relaxes the defect's forms to 0.015 eV/Å or for 150 steps, whichever comes first. Each hop is first relaxed halfway along, in up to 5 of the roomiest ways past the atoms in between. Only hops that may bear on a barrier, and a few more, get a band, by one of those ways. Another way gets one only if its middle lies below that band's top, so a lower way can be missed. A band starts with 5 to 9 images between its ends, and has springs of 1 eV/Å² and the improved tangent. FIRE moves it to 0.3 eV/Å or for 25 steps, and then, with its top image climbing and looser limits for the others, to 0.04 eV/Å or for 80 steps. A band that passes a resting place is split there. A top image that hasn't settled is then moved on its own, by BFGS. A hop is given up if its ends relax to other places, if over 0.12 eV/Å is left on its top image, or if an atom jumps over 2.2 Å between images. In a larger cell BFGS relaxes each form and saddle to 0.01 eV/Å or for 110 steps, with a saddle kept from moving along its band. Any band still running 120 minutes into the search is stopped, and so is any relaxation at 180 minutes. Within one search, any second potential only recalculates the energies, with no atom moved, and its figures aren't given here.", "The remaining notes are on the crystal's structure and ground state.", "The crystal lies 5 meV per atom above another structure of this formula, a measured one (COD 2106293) in space group P-1."]}, "run_times": {"this_calculation": ["The learned potential PET-MAD, relaxations and nudged elastic bands for an interstitial's hops, then single points of the smaller cell in PET-OMat (65 atoms, at least 6 paths, minima and saddles relaxed again with 321 atoms): 44 min on 16 vCPUs (AMD EPYC).", "The learned potential PET-OMat, relaxations and nudged elastic bands for an interstitial's hops, then single points of the smaller cell in PET-MAD (65 atoms, at least 5 paths, minima and saddles relaxed again with 321 atoms): 37 min on 16 vCPUs (AMD EPYC).", "Together these used 22 vCPU-hours."]}}